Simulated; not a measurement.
{"step": "Mo((CH3)3CNH)(NH2)* → Mo(NH2)* + (CH3)3CNH*", "face": "β-Mo₂N(001)", "about": "Part of a network of reactions for the thermal atomic layer deposition of Mo2N on itself. The slab was cut from the crystal at rev-vdW-DF2's lattice (a = 4.244, c = 7.987 Å), and is 10.3 Å thick, with its lowest 67% of atoms held and Mo and N outermost. In rev-vdW-DF2 it had the lowest surface energy of 12 endings with the film's own formula, of 8 low-index faces that aren't polar, each in its smallest cell. In rev-vdW-DF2's tests of this slab with Cl, CO and an adatom, a finer k-mesh than the energies' moved an energy of adsorption by up to 0.03 eV (1.3%), a wider cell (where the site was the same) by 0.01 eV (0.4%), and more held layers by 0.01 eV (0.6%), where the percentages are of those energies' mean size. In rev-vdW-DF2 3.5% of the bulk crystal's phonon modes are imaginary, down to 125i cm⁻¹, so it may distort, though this slab didn't. By that functional's static energies this ending would take up more N wherever the film is stable, so a lone fragment here binds to a face that would probably be partly covered. Vibrations are taken on a rigid slab, so by the reduced mass the stretch of a bond to one of its N, other than H's, can be a quarter or more too low. The film is taken to be this form of the crystal, though it may grow in another, or be amorphous.", "method": "Plane-wave PAW DFT in our DFT code. rev-vdW-DF2 made the structures and vibrations, from starts that learned potentials proposed, and r²SCAN+rVV10, optB88-vdW and RPBE are single points on those structures. optB88-vdW is close kin to rev-vdW-DF2, so their agreement shows little, and RPBE has no dispersion, so it binds large fragments too weakly. A star marks what is adsorbed. Each fragment is alone in its cell on a clean face, where a film that grows is crowded and rough. Energies are electronic, with no zero-point energy unless they say so. The slab is Mo72N36, with its lowest 72 atoms held, in a cell of 1.08 nm² by 30 Å, with a dipole correction. Its k-mesh is 2×2 shifted for structures and 3×3 shifted for energies, which are extrapolated from a Gaussian smearing of 0.2 eV. Each energy had a search for lower electronic states. rev-vdW-DF2's also tested for a magnet, and the other methods have spin only where it found one. Wavenumbers are with the slab held still, so by the reduced mass the stretch of a bond to one of its atoms is too low, by up to about half where that atom is much the lighter. Reactants and products are each at their lowest found, and apart, from runs that aren't among those timed here. Atoms count as bonded within 1.22 times the sum of their covalent radii plus 0.1 Å, and hollows of different stacking aren't told apart.", "search": "The learned potential PET-MAD began 18 scans and 40 guesses with the bonds half made, and refined the lowest, which it also tried at 24 other places. Another learned potential climbed from 32 copies of the lowest tops. DFT tried 3 of the lowest paths, and a lower one may exist. Moves between sites and conformers are taken to be faster than the step. One calculator jumped between all these structures, which is the likely cause of any warning on its trajectory's energy.", "known_errors": ["Against 15 barriers of small molecules on Ru, Rh, Ir and NiAl, derived from measurements (three are those of functionals that match molecular beams, one of them RPBE), the mean absolute error was 0.41 eV (46% of the mean size) in rev-vdW-DF2, 0.50 (55%) in r²SCAN+rVV10, 0.35 (39%) in optB88-vdW and 0.16 (18%) in RPBE. On average rev-vdW-DF2 put the 7 from the gas 0.56 eV (77%) too low, the 5 splittings on the surface 0.29 eV (31%) too low and the 3 recombinations 0.28 eV (22%) too high. In rev-vdW-DF2, 29 differences between them of over 0.2 eV (0.87 on average) were 58% off, and 86% had the right sign. So rev-vdW-DF2 missed our pass mark (0.2 eV and 25%, with differences under 50% off and 85% right in sign). RPBE met it. Trends between faces are barely tested. No measured case had a halogen, a precursor or a large ligand, or was on Mo or a silicide.", "In all 26 whole reactions that were checked against tabulated enthalpies (of metal halides, carbonyls and RuO₄), all four methods put the way from the gaseous precursor to the film too far uphill, by a mean 1.6 to 1.9 eV a molecule (47% to 57% of the mean size). Their spread doesn't show this error, and how it's shared among the steps is unknown.", "A random 162 steps were searched again on PET-MAD alone, about three times as hard and from another seed. In rev-vdW-DF2 its top was over 0.1 eV lower (about 14% of a typical barrier) in 24, and that much higher in 11. Only 10 of the lower ones were converged saddles that lead to the products, and those were at most 0.5 eV lower.", "As a test of the program alone, VASP made r²SCAN+rVV10 single points on the same structures for 1099 steps of smaller fragments without spin. Its barriers differed from our DFT code's by a mean 0.004 eV (0.6% of their mean size), and by at most 0.03."], "outcome": "The top is a saddle that was converged on DFT's forces, with a negative curvature along its mode. DFT relaxations from its two sides gave the structures before and after it. Those could stop at 0.05 eV/Å, so either may be a shelf and no true minimum.", "top_above_the_reactants_eV": {"rev-vdW-DF2": 1.05, "r²SCAN+rVV10": 1.02, "optB88-vdW": 1.08, "RPBE": 1.24, "range": "0.22 eV, 20% of their mean size (0.06 eV without RPBE)"}, "reaction_energy_eV": {"rev-vdW-DF2": 0.84, "r²SCAN+rVV10": 0.79, "optB88-vdW": 0.93, "RPBE": 1.13, "range": "0.34 eV, 37% of their mean size (0.14 eV without RPBE)", "signs": "agree"}, "rates": {"about": "By transition-state theory, at kT/h over the highest in free energy of the top and the two sides, with no tunnelling, diffusion or count of equivalent paths. Where two fragments meet, a constant is per site, and is to be multiplied by both coverages. The adsorbate's atoms vibrate harmonically on a rigid slab, with imaginary modes and those under 50 cm⁻¹ raised to that, which understates the entropy of what is loosely bound.", "°C": [200, 300, 400], "forward": {"rev-vdW-DF2_zero_point_change_to_the_top_eV": -0.03, "rev-vdW-DF2_prefactor_over_the_top_at_300_°C_per_s": "5.2e+12", "log10_rate_constant_per_s": {"rev-vdW-DF2": [1.8, 3.8, 5.1], "r²SCAN+rVV10": [2.1, 4.0, 5.3], "optB88-vdW": [1.4, 3.4, 4.8], "RPBE": [-0.2, 2.1, 3.7], "range": [2.3, 1.9, 1.6], "range_without_RPBE": [0.7, 0.6, 0.5]}}, "backward": {"rev-vdW-DF2_zero_point_change_to_the_top_eV": -0.03, "rev-vdW-DF2_prefactor_over_the_top_at_300_°C_per_s": "8.5e+12", "log10_rate_constant_per_s": {"rev-vdW-DF2": [11.0, 11.3, 11.6], "r²SCAN+rVV10": [10.7, 11.2, 11.4], "optB88-vdW": [11.5, 11.8, 12.0], "RPBE": [12.0, 12.2, 12.3], "range": [1.3, 1.0, 0.9], "range_without_RPBE": [0.8, 0.6, 0.6]}}}, "in_rev-vdW-DF2": {"apart": {"Mo((CH3)3CNH)(NH2)*": "Mo to 4 Mo; N to 1 Mo (×2)", "Mo(NH2)*": "Mo to 5 Mo and 1 N; N to 1 Mo", "(CH3)3CNH*": "H to 1 Mo; N to 2 Mo"}, "along_the_path": {"before": {"eV_against_the_top_on_the_structures_mesh": -1.01, "parting_Mo1–N15_Å": 2.11, "bonded": "Mo to 4 Mo; N to 1 Mo (×2)"}, "top": {"eV_against_the_top_on_the_structures_mesh": 0.0, "parting_Mo1–N15_Å": 3.26, "bonded": "Mo to 4 Mo; N to 2 Mo; N to 1 Mo"}, "after": {"eV_against_the_top_on_the_structures_mesh": -0.1, "parting_Mo1–N15_Å": 3.5, "bonded": "Mo to 5 Mo; N to 2 Mo; N to 1 Mo"}}, "at_the_top": {"bonds_to_the_slab_Å": {"Mo1–Mo(s)": [2.27, 2.68, 2.71, 2.99], "N15–Mo(s)": [2.22, 2.29], "N17–Mo(s)": [2.18]}, "own_bonds_Å": {"C2–C6": 1.53, "C6–C7": 1.53, "C6–C11": 1.54, "C6–N15": 1.49, "Mo1–N17": 2.1}, "bader_charge_e": -0.64, "bader_charges_e": {"Mo1": 0.37, "C2": 0.01, "C6": 0.35, "C7": -0.02, "C11": 0.01, "N15": -1.11, "N17": -1.19}, "work_function_eV": {"clean": 4.15, "with_it": 3.26}, "d_band_centre_of_the_bonded_atoms_when_clean_eV": -0.29, "largest_move_of_a_slab_atom_Å": 0.27, "wavenumbers_cm-1": "47i 58 80 87 110 166 169 190 209 213 244 295 303 345 357 364 458 494 507 523 597 643 682 724 758 879 893 920 929 984 1010 1154 1163 1202 1300 1332 1340 1359 1410 1417 1430 1436 1444 1464 1472 2826 2882 2904 2959 2963 2972 2994 2997 3003 3239 3320 3426", "structure_Å": "Mo1 0.00 0.00 1.38; C2 3.20 -3.89 3.23; H3 3.76 -3.87 4.17; H4 2.27 -4.48 3.38; H5 3.80 -4.42 2.47; C6 2.85 -2.48 2.75; C7 4.13 -1.67 2.53; H8 4.73 -1.62 3.45; H9 4.77 -2.17 1.77; H10 3.89 -0.63 2.23; C11 2.01 -1.77 3.83; H12 2.57 -1.67 4.77; H13 1.75 -0.75 3.48; H14 1.08 -2.32 4.03; N15 2.03 -2.55 1.51; H16 1.05 -2.67 1.82; N17 -1.14 1.65 1.98; H18 -0.74 2.45 2.48; H19 -2.08 1.46 2.34; Mo(s) -1.24 -1.08 -0.19; Mo(s) 1.74 1.80 -0.26; Mo(s) -1.14 1.85 -0.19; Mo(s) 1.90 -1.13 -0.19; Mo(s) 1.84 -3.97 -0.28"}}, "doubts": ["Some of these results are doubtful; see the notes after them."], "notes_on_the_results": {"doubts": ["Mo((CH3)3CNH)(NH2)* had the program's warning on its electronic state: density in vacuum."]}, "run_times": ["a search for a fragment's poses with the learned potential PET-MAD (127 atoms): 1,132 s on 16 vCPUs (AMD EPYC).", "a search for a step's saddles with the learned potential PET-MAD (127 atoms): 590 s on 16 vCPUs (Intel Xeon).", "rev-vdW-DF2 search for a saddle and its ends in our DFT code, with the learned potential PET-MAD choosing the steps, 2 runs (127 atoms): 577 to 1,706 s each on 16 vCPUs (AMD EPYC, Intel Xeon).", "rev-vdW-DF2 relaxation of a slab in our DFT code (108 atoms): 56 s on 16 vCPUs (AMD EPYC).", "rev-vdW-DF2 single point on a slab in our DFT code, with a search for lower electronic states, 3 runs (108 to 127 atoms): 44 to 1,047 s each on 16 vCPUs (AMD EPYC, Intel Xeon).", "r²SCAN+rVV10 single point on a slab in our DFT code, with a search for lower electronic states, 2 runs (108 to 127 atoms): 206 to 435 s each on 16 vCPUs (AMD EPYC, Intel Xeon).", "optB88-vdW single point on a slab in our DFT code, with a search for lower electronic states, 2 runs (108 to 127 atoms): 107 to 233 s each on 16 vCPUs (Intel Xeon).", "RPBE single point on a slab in our DFT code, with a search for lower electronic states, 2 runs (108 to 127 atoms): 61 to 88 s each on 16 vCPUs (AMD EPYC).", "searches for saddles and their ends with a learned potential, and not DFT (127 atoms): 23 s on one shared H100.", "rev-vdW-DF2 force constants of an adsorbate by finite differences in our DFT code, 4 runs (127 atoms): 804 to 1,573 s each on 16 vCPUs (AMD EPYC, Intel Xeon)."]}